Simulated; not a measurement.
{"formula": "CsV(SO4)2", "space_group": "P-3", "property": "lattice thermal conductivity", "of": {"temperature_K": 600}, "method": {"name": "the phonons' Boltzmann equation with three-phonon, four-phonon and isotope scattering but none by spins, and wave-like tunnelling between branches, on forces from r²SCAN+U", "program": "The DFT code, and phono3py 4.13, with our own scripts for the force constants, the four-phonon rates and the isotopes' scattering", "known_error": "In our test of r²SCAN near 300 K on 7 crystals with such strongly damped phonons, it was typically a factor of 1.4 from the measured value, and mostly too low. None of those was a metal or a magnet, or held hydrogen. Our first tests had four-phonon rates from the quartic constants alone. With this record's method, on r²SCAN's or r²SCAN+rVV10's forces from the DFT code, 68 crystals' conductivities near 300 K lay a median of 12% above their measured values, and missed them by a factor of 1.3 on average. Most of those have no molecular ion."}, "notes": ["The crystal is taken as perfectly ordered, and any mixing of its elements on one kind of site, as in a solid solution, would usually lower the conductivity, and greatly if their masses differ widely.", "The conductivity is a mean over directions, for the perfect lattice as it is at 0 K, whether or not that survives to this temperature.", "The force constants were fitted to the forces in 118 randomly displaced supercells, with Born charges found by perturbation theory with PBEsol+U, on the crystal as relaxed in that, with a U of 2.4 eV on V.", "The forces are those of the ferromagnetic state that was calculated, at 0 K. Heat that the spins carry is left out, and so is their scattering of phonons. That scattering would lower the lattice's part, above all where the spins are disordered. In our test at 300 K, MnF₂, MnO and MnTe, and NiO and Fe₂O₃ with a U, came out at 0.7 to 1.4 times their measured conductivities, but Cr₂O₃ at 3.4 times.", "The strongest bonds set the cubic forces' share, which says little of a loosely held atom.", "The carriers' medians are weighted by the heat that each mode carries, and that of the free path needn't be the product of the other two. These medians follow whichever modes still carry the heat, so more scattering can raise them.", "The carriers' speed along a direction is only its part that way, and the figures that name no direction are of the mean.", "Branches are counted from the lowest at each wavevector.", "The phonons' mesh has 847 wavevectors, and a listed mode's share of the heat is that of all its equivalent wavevectors together. The modes nearest Γ also stand for the longer waves that the mesh misses, so their shares, and those of the lowest frequencies, depend on the mesh. The four-phonon rates are sampled at random, so the lifetime and share of a mode that is scattered mostly that way can be far off.", "Tunnelling between branches is in the conductivity, and is left out of the shares of the heat and of the medians.", "An element's sites are numbered in the order in which the structure lists them.", "The heat capacity and the diffusivity too are the vibrations' alone.", "Wavevectors q are in the reciprocal axes of the conventional cell.", "The remaining notes are on the crystal's structure and ground state.", "In our tests on oxides, the gap in r²SCAN with a U missed measured ones by 0.5 eV on average, and was about as often too wide as too narrow.", "r²SCAN+U can choose the wrong magnetic order, or give one to a crystal that really has none."], "caution": "Some of these results are doubtful; see the notes after them.", "values": {"conductivity_W_per_m_K": 1.3, "conductivity_by_axis_W_per_m_K": {"a": 1.6, "b": 1.6, "c": 0.68}, "isotopically_pure_conductivity_W_per_m_K": 1.3, "conductivity_in_100_nm_grains_W_per_m_K": 1.2, "conductivity_by_axis_within_one_100_nm_grain_W_per_m_K": {"a": 1.5, "b": 1.5, "c": 0.62}, "frequency_below_which_heat_is_carried_in_100_nm_grains_cm-1": {"50%": 105, "90%": 1099}, "percent_of_heat_by_the_lowest_three_branches_in_100_nm_grains": 38, "lattice_thermal_diffusivity_mm2_per_s": 0.57, "isochoric_heat_capacity_MJ_per_m3_K": 2.33, "heat_carriers": {"median_free_path_nm": 2.2, "median_speed_km_per_s": 2.4, "median_lifetime_ps": 0.84, "percent_of_heat_capacity_that_carries_half_the_heat": 3.9}, "heat_carriers_along_the_best_direction": {"median_speed_km_per_s": 1.9, "median_lifetime_ps": 0.79, "percent_of_heat_capacity_that_carries_half_the_heat": 2.8}, "heat_carriers_along_the_worst_direction": {"median_speed_km_per_s": 1.8, "median_lifetime_ps": 2.0, "percent_of_heat_capacity_that_carries_half_the_heat": 0.38}, "frequency_below_which_heat_is_carried_cm-1": {"50%": 89, "90%": 1073}, "percent_of_heat_by_frequency_cm-1": {"0 to 200": 71, "200 to 400": 15, "400 to 600": 2, "600 to 800": 1, "800 to 1000": 0, "1000 to 1200": 7, "over 1200": 5}, "percent_of_heat_by_branch": {"1": 11, "2": 14, "3": 18, "4": 4, "5": 7, "6": 7, "7 to 36": 40}, "modes_that_carry_the_most_heat": [{"branch": 2, "at": "q = (1/11, 0, 0)", "equivalent_wavevectors": 6, "frequency_cm-1": 21, "speed_km_per_s": 2.7, "lifetime_ps": 24, "percent_of_heat": 5.5}, {"branch": 3, "at": "q = (1/11, 0, 0)", "equivalent_wavevectors": 6, "frequency_cm-1": 32, "speed_km_per_s": 4.0, "lifetime_ps": 10, "percent_of_heat": 5.2}, {"branch": 3, "at": "q = (0, 1/11, 1/7)", "equivalent_wavevectors": 6, "frequency_cm-1": 40, "speed_km_per_s": 4.1, "lifetime_ps": 3.9, "percent_of_heat": 1.6}, {"branch": 3, "at": "q = (0, 0, 1/7)", "equivalent_wavevectors": 2, "frequency_cm-1": 17, "speed_km_per_s": 3.1, "lifetime_ps": 20, "percent_of_heat": 1.6}, {"branch": 1, "at": "q = (1/11, 0, 0)", "equivalent_wavevectors": 6, "frequency_cm-1": 19, "speed_km_per_s": 2.6, "lifetime_ps": 7.1, "percent_of_heat": 1.5}, {"branch": 3, "at": "q = (1/11, 0, 1/7)", "equivalent_wavevectors": 6, "frequency_cm-1": 37, "speed_km_per_s": 3.8, "lifetime_ps": 4.2, "percent_of_heat": 1.5}, {"branch": 1, "at": "q = (1/11, 0, 1/7)", "equivalent_wavevectors": 6, "frequency_cm-1": 20, "speed_km_per_s": 2.2, "lifetime_ps": 12, "percent_of_heat": 1.5}, {"branch": 2, "at": "q = (0, 1/11, 1/7)", "equivalent_wavevectors": 6, "frequency_cm-1": 24, "speed_km_per_s": 2.4, "lifetime_ps": 9.5, "percent_of_heat": 1.4}], "heat_capacity_weighted_anharmonic_linewidth_percent_of_frequency": 4.9, "cubic_forces_at_classical_thermal_displacements_percent_of_harmonic": 19, "four_phonon_percent_of_heat_carrying_phonons_scattering": 21, "tunnelling_percent_of_conductivity": 27}, "structure": {"cell": {"a": 4.898, "c": 8.845}, "sites": [["Cs", "1a", 0, 0, 0], ["V", "1b", 0, 0, 0.5], ["S", "2d", "1/3", "2/3", 0.3102], ["O", "2d", "1/3", "2/3", 0.1459], ["O", "6g", 0.0713, 0.3614, 0.3666]], "relaxed_in": "r²SCAN+U (U = 1 eV on V)", "starting_structure": "a calculated one from the Materials Project"}, "ground_state": {"method": "r²SCAN+U", "program": "dft", "energy_above_hull_meV_per_atom": 0, "magnetic_order": "ferromagnetic", "kind_of_order_is_decided_in_this_method": false}, "notes_on_the_results": {"notes": ["The isotopes' scattering is by Tamura's formula, with each atom's density of modes from our own sum over 27,777 wavevectors, in place of phono3py's widths.", "The four-phonon rates are our own sum of the golden rule. Beside the quartic constants, their amplitude has the cubic ones in second order, which cancel much of the quartic term where stiff bonds swing.", "Resonances, which the three-phonon rates already count, are subtracted from the four-phonon ones, and a rate that then falls below zero is set to zero.", "The conductivity would be 22% higher without four-phonon scattering, and 1% higher in the relaxation-time approximation.", "Our own correction for the longest sound waves, which phono3py's mesh samples poorly, gives 7% of the conductivity.", "The grains' walls are taken to scatter every phonon. The conductivity in grains includes 0.35 W/(m K) of tunnelling, which was calculated again with the walls' scattering added to the modes' widths. The values by axis within one grain include tunnelling.", "Tunnelling isn't calculated again for the mean values without four-phonon scattering and with one isotope of each element, but is held at 0.35 W/(m K).", "By the fitted force constants, the lowest optical mode at Γ is 66 cm⁻¹, moving the atoms mostly perpendicular to c, with 61% of its kinetic energy on Cs and 22% on O (22% on O2); and the lowest mode of the waves that double the cell, at M, is 35 cm⁻¹, moving the atoms mostly along c, with 85% of its kinetic energy on Cs and 11% on O. Under 40 cm⁻¹ the fit can be off by tens of cm⁻¹, and can hide a weak instability. A mode can be low because its atoms are heavy, so these shares needn't show which atom is held most loosely.", "At 600 K its phonons are strongly damped. Heat then also shifts their frequencies, which is left out, and can change the value by a third or more.", "A separate calculation of its harmonic spectrum, by frozen waves, found no imaginary mode at its own wavevectors.", "The remaining notes are on the crystal's structure and ground state.", "The magnetic order is undecided, since the lowest states are too close to rank with confidence."]}, "run_times": {"this_property": ["Drawing of randomly displaced supercells: 2 s on 4 vCPUs (Intel Xeon).", "r²SCAN+U single point, 122 runs (spin-polarised): from 12 s (36 atoms, 2×2×2 k-mesh) to 53 s (60 atoms, 18 k-points) on 16 vCPUs (AMD EPYC), summing to 52 min.", "PBEsol+U single point, 5 runs (12 atoms, spin-polarised): from 6 s (75 k-points) to 19 s (243 k-points) on 4 vCPUs (AMD EPYC), summing to 47 s.", "PBEsol+U search for the lowest filling of the orbitals, 2 runs (12 atoms, 18 k-points, spin-polarised, light settings): 4 to 18 s each on 4 vCPUs (AMD EPYC).", "PBEsol+U relaxation (12 atoms, 75 k-points, spin-polarised, 6 steps): 10 s on 16 vCPUs (AMD EPYC).", "PBEsol+U single point with band energies, 2 runs (12 atoms, 243 k-points, spin-polarised): 7 s (bands at 97 k-points) and 10 s (bands at 36 k-points) on 16 vCPUs (AMD EPYC).", "PBEsol+U single point with band energies (12 atoms, 243 k-points, bands at 21 k-points, spin-polarised): 18 s on 4 vCPUs (AMD EPYC).", "PBEsol+U DFPT permittivity and Born charges with their ground state (12 atoms, 96 k-points, further k-points of its own for the field's response, spin-polarised): 29 s on 16 vCPUs (AMD EPYC).", "phono3py and our own script, phonon Boltzmann transport with three-phonon scattering and randomly sampled four-phonon processes, after a fit of force constants to given forces (12 atoms, 847 three-phonon q-points): 18 min on 16 vCPUs (AMD EPYC).", "Together these used 19 vCPU-hours."]}}